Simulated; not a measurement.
{"formula": "Nb4Rh", "space_group": "Fmmm", "property": "relaxed structure and formation energy", "method": {"name": "r²SCAN", "program": "dft", "known_error": "On alloys and other crystals with few anions or none in our tests, it missed measured formation enthalpies by 0.05 eV per atom and volumes by 1.5% on average. Its competing phases and elements may have used any of our builds. Put on one zero, their energies agreed within 0.13 meV per atom in nine of ten, but about one magnetic run in fifty ended in another state."}, "notes": ["A learned potential took the relaxation's first steps, and DFT finished it. No distortion of lower symmetry was looked for, except any that an order of spins or orbitals brings, so the crystal may be unstable against one.", "The hull is built from a list of measured and predicted phases of these elements, in the same method. Most of those were relaxed by a learned potential and then loosely by DFT, which in a few left the potential's cell as it was.", "In our tests the cohesive energies of 22 transition metals missed by 0.4 eV per atom on average, and a compound carries its elements' errors in proportion.", "The states at the Fermi level are averaged over about 0.1 eV.", "A label such as Nb1 counts that element's sites, in the structure's order.", "The formation energy is relative to bcc Nb and fcc Rh.", "Our list of phases has no other structure of this formula, so none was compared.", "The relaxed crystal is itself among the listed phases, one from the Materials Project."], "structure": {"cell": {"a": 3.398, "b": 4.489, "c": 22.453}, "sites": [["Nb", "8i", 0, 0, 0.197], ["Nb", "8i", 0, 0, 0.4081], ["Rh", "4a", 0, 0, 0]], "relaxed_in": "r²SCAN", "before_relaxation": {"source": "a calculated one from the Materials Project", "space_group": "Fmmm", "cell": {"a": 3.385, "b": 4.569, "c": 22.575}, "sites": [["Nb", "8i", 0, 0, 0.1975], ["Nb", "8i", 0, 0, 0.4065], ["Rh", "4a", 0, 0, 0]]}}, "values": {"formation_energy_eV_per_atom": -0.147, "energy_above_hull_meV_per_atom": 111, "cohesive_energy_eV_per_atom": 6.38, "band_gap_eV": 0.0, "states_at_fermi_level_per_eV_per_atom": 1.09, "unenhanced_sommerfeld_coefficient_mJ_per_K2_per_mol_of_atoms": 2.58, "density_g_per_cm3": 9.2, "volume_Å3_per_atom": 17.12, "magnetic_order": "none", "dimensions_of_bonding": 3, "is_polar": false, "nearest_neighbours_Å": {"Nb–Rh": 2.67, "Nb–Nb": 2.82}, "neighbours": {"Nb1": "14 Nb at 2.82 to 3.40 Å", "Nb2": "4 Rh (2 at 2.67 and 2 at 3.05 Å) and 10 Nb (6 at 2.82 to 2.91 and 4 at 3.26 to 3.40 Å)", "Rh": "8 Nb (4 at 2.67 and 4 at 3.05 Å) and 4 Rh at 2.82 Å"}, "lowest_mixture_of_other_formulas": [{"formula": "Nb3Rh", "space_group": "Pm-3n", "share_of_atoms": 0.64, "formation_energy_eV_per_atom": -0.315, "structure_is_from": "the Materials Project"}, {"formula": "Nb8Rh", "space_group": "I4/mmm", "share_of_atoms": 0.36, "formation_energy_eV_per_atom": -0.157, "structure_is_from": "OQMD"}], "energy_above_that_mixture_meV_per_atom": 111}, "notes_on_the_results": {"notes": ["No lower state came from starting with parallel or opposed spins."]}, "run_times": {"relaxation_and_ground_state": ["The learned potential PET-MAD, first guess at the structure, which DFT may not use (5 atoms): 13 s on 4 vCPUs (AMD EPYC).", "r²SCAN single point, 17 runs: from 4 s (5 atoms, 384 k-points, light settings) to 28 s (5 atoms, 384 k-points, spin-polarised, light settings) on 4 vCPUs, summing to 2.8 min.", "r²SCAN single point (10 atoms, 240 k-points, spin-polarised, light settings): 26 s on 16 vCPUs (Intel Xeon).", "r²SCAN relaxation (5 atoms, 495 k-points, 5 steps): 10 s on 4 vCPUs (AMD EPYC).", "r²SCAN relaxation (5 atoms, 1,152 k-points, 4 steps): 9 s on 16 vCPUs (Intel Xeon).", "r²SCAN single point with band energies (5 atoms, 513 k-points, bands at 447 k-points): 19 s on 4 vCPUs (AMD EPYC).", "Together these used 23 vCPU-minutes."]}}